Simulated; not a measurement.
{"material": "amorphous Ta₅₈Bi₁₉Ti₁₆Ba₇ oxide", "nominal_atomic_percent": {"Ba": 2.24, "Bi": 6.08, "O": 68.0, "Ta": 18.56, "Ti": 5.12}, "how_its_cells_were_made": "The learned potential PET-MAD-S 1.6 cooled 6 melts of about 97 atoms (starting temperature 3900 to 4500 K) at 86 to 99 K/ps, with its pressure corrected to DFT's, to 45% of their starting temperature, and then to 300 K in a few ps. VASP, in r²SCAN+rVV10 without spin, then relaxed each glass's atoms and volume at 0 K. Springs kept the hot anions from pairing. So fast a quench leaves more disorder than a real glass has, and the composition may really crystallise or unmix.", "cell": "Number 3 of 6. One cell's values scatter about the glass's.", "atoms_in_the_cell": {"Ba": 2, "Bi": 6, "O": 66, "Ta": 18, "Ti": 5}, "structure": {"method": "A learned potential's quench, last relaxed in r²SCAN+rVV10 by our DFT code.", "cubic_cell_side_angstrom": 11.303, "positions_angstrom": {"Ba": [[9.45, 6.85, 6.96], [8.03, 3.35, 4.06]], "Bi": [[0.42, 3.42, 1.93], [3.57, 0.96, 5.58], [6.3, 11.14, 3.24], [2.31, 6.69, 6.43], [9.05, 2.95, 7.97], [7.44, 9.04, 0.39]], "O": [[10.54, 10.32, 2.31], [7.65, 5.26, 0.34], [2.4, 8.81, 5.74], [2.86, 3.79, 9.56], [10.94, 5.65, 2.46], [3.33, 2.31, 3.87], [2.48, 1.95, 7.88], [10.26, 6.12, 10.89], [8.52, 6.76, 2.35], [0.12, 1.55, 0.85], [7.75, 4.7, 8.85], [2.82, 6.75, 9.99], [1.78, 4.22, 6.47], [0.09, 8.65, 4.21], [9.01, 1.19, 10.9], [4.24, 7.01, 5.01], [7.43, 5.9, 4.77], [9.54, 4.38, 6.14], [1.74, 10.42, 0.96], [5.05, 0.77, 10.36], [4.89, 1.27, 7.64], [0.58, 8.2, 10.4], [10.24, 10.62, 5.43], [6.87, 2.72, 11.21], [7.87, 2.21, 6.38], [9.98, 9.31, 8.27], [5.69, 8.33, 9.52], [5.74, 7.25, 2.74], [6.9, 11.09, 0.94], [5.3, 3.31, 9.24], [1.42, 5.13, 0.12], [6.16, 2.05, 2.74], [7.43, 7.97, 7.62], [4.16, 10.32, 4.73], [0.19, 5.99, 5.16], [0.14, 2.74, 9.63], [7.25, 1.41, 8.76], [0.67, 10.58, 7.23], [5.31, 9.93, 7.24], [7.87, 9.28, 2.67], [2.26, 6.44, 3.53], [5.81, 0.96, 5.25], [11.06, 3.13, 4.0], [2.57, 1.06, 10.33], [4.02, 0.81, 1.7], [4.01, 9.46, 11.07], [5.13, 5.57, 10.47], [7.46, 10.3, 9.86], [7.83, 10.74, 7.07], [0.09, 10.65, 10.28], [9.65, 3.72, 1.48], [1.64, 0.05, 4.54], [3.8, 3.5, 0.83], [0.6, 7.94, 1.73], [6.25, 8.69, 4.9], [0.64, 5.27, 8.71], [8.89, 8.34, 4.76], [2.55, 9.61, 8.93], [3.63, 6.18, 1.35], [0.76, 7.75, 7.72], [4.8, 4.47, 3.21], [10.01, 0.82, 8.44], [3.94, 7.75, 7.55], [11.21, 2.78, 7.04], [9.54, 9.03, 0.27], [8.32, 0.24, 3.87]], "Ta": [[4.0, 1.98, 9.16], [9.37, 9.97, 3.74], [7.41, 7.43, 3.85], [4.23, 6.24, 3.17], [0.66, 9.3, 8.74], [9.33, 5.57, 1.13], [1.34, 3.43, 8.26], [3.3, 11.15, 0.25], [3.86, 8.28, 9.45], [0.91, 9.97, 5.38], [7.08, 0.9, 10.6], [0.02, 9.4, 0.77], [0.0, 4.11, 5.55], [4.62, 8.86, 5.8], [4.43, 2.62, 2.44], [10.8, 1.16, 10.46], [3.39, 5.09, 11.12], [6.61, 4.37, 10.23]], "Ti": [[0.68, 6.27, 10.23], [9.7, 10.79, 7.31], [6.79, 9.36, 8.28], [6.67, 0.94, 6.92], [0.56, 6.96, 3.35]]}}, "density": {"method": "The volume that VASP's r²SCAN+rVV10 gave after the learned potential's quench.", "known_error": "It was 4% from the measured density (root mean square) in 45 oxide glasses and dense films.", "g_per_cm3": 6.99}, "thermal_conductivity": {"method": "Calculated by the harmonic theory of Allen and Feldman, in r²SCAN+rVV10 without spin, by our plane-wave PAW DFT code. That relaxed the cell's atoms again at its volume, to 0.003 eV/Å, and found its force constants by perturbation theory, at 500 eV and Γ. They were interpolated to 4×4×4 wavevectors, with the long-ranged forces of the Born charges. A mode's diffusivity sums its couplings to the others by the heat flux, and we gave that sum's delta function a Gaussian's standard deviation of 1.1 meV, which is four spacings of the lower half of the modes. The modes have Bose–Einstein statistics, and the structure is frozen at every temperature. Anharmonicity, the long free paths of sound waves, any electrons' heat and a film's interfaces are left out.", "known_error": "It usually reads low, and it failed its check on films. For about 55 bulk oxide glasses at room temperature, it gave a median 0.8 of the measured value, and 0.65 to 1.1 for eight in ten. About a quarter of those were measured as diffusivities, which we multiplied by our own heat capacities. For 19 oxide and nitride films the median was 0.8 too, but that range was 0.5 to 1.6, and it predicted the changes between one laboratory's films no better than assuming none. In–Zn and In–Ga–Zn oxides read 0.45 to 0.75, and no oxide of Hf or Zr could be checked. Other temperatures are nearly unchecked, and the cold values can be much lower still, as Si₃N₄'s was at 100 K.", "at_300_k_w_per_m_k": 0.603, "along_x_y_and_z_at_300_k_w_per_m_k": [0.666, 0.535, 0.607], "by_temperature_w_per_m_k": {"100 K": 0.312, "150 K": 0.423, "200 K": 0.503, "250 K": 0.561, "300 K": 0.603, "400 K": 0.657, "500 K": 0.687, "600 K": 0.706}}, "dielectric_response": {"method": "Perturbation theory in r²SCAN+rVV10 by our DFT code, on a shifted 2×2×2 mesh, with the ions' part from the harmonic modes at Γ. One soft mode can dominate that part in a cell.", "known_error": "These weren't themselves checked against measurements. In 356 oxide cells both constants were a median 2% above those of a method in VASP, whose static constant erred by about 25% against measured oxides. That one was 1.6 to 1.8 times too high for five of nine films with much La or Zr, and only 0.4 to 0.6 of the four highest measured constants, those of Nb₂O₅, SrTa₂O₆, LaLuO₃ and a bismuth borate.", "electronic_dielectric_constant": 4.34, "static_dielectric_constant": 23.5, "mean_born_charges_e": {"Ba": 2.97, "Bi": 4.4, "O": -2.5, "Ta": 6.05, "Ti": 4.78}}, "run_times": ["r²SCAN+rVV10 relaxation, perturbation theory with a field and Allen–Feldman sums in our DFT code (97 atoms): 612 s on 16 vCPUs (AMD EPYC)."]}